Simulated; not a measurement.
{"series": "On amorphous GaF₃, one Ga atom takes one hfac after another", "what_changes": "their number", "about": "These values are gathered from the members' own records, and the series may have further members that aren't given here. A pair of members is compared in the methods that have both. The methods disagree on it if two put it in opposite orders, each by more than any stated margin, and it's otherwise too close to tell if one is within that margin. Signs are counted likewise. A percentage is null where the mean size is within the margin. Agreement between methods doesn't show that they're right.", "quantities": [{"quantity": "the energy to take up the last ligand from its acid, in eV", "methods_and_checks": ["A model of a step in thermal atomic layer etching. Materials and reagents are varied systematically, so this pair needn't be a known or workable etch. Each value is the energy of its equation's right side less the left, so a large positive one is a very unfavourable step. What isn't in square brackets is a gas. Each gas is the one written molecule, though some would condense or form dimers, as those of Al and Ga do strongly. Plane-wave PAW DFT, with no zero-point terms. Learned potentials proposed the structures, r²SCAN+rVV10 converged them, and any other method is a single point on those. RPBE has no dispersion term, so can put a state that dispersion binds, as it does a large adsorbed molecule, far too high. This sort missed our check against the temperatures at which chlorosilanes and TiCl₄ begin to etch fluoride powders, which tests only an order. Over 17 cases, the energy of an atom's whole removal from one flat face in r²SCAN+rVV10 put 28 of 38 like pairs (74%) in the measured order, where the mark was 75% and chance gives 50%. Those cases rest on seven slabs, and no other ligand or sort of surface was tested. With two or more ligands on the atom, one search alone can miss a far lower form. "], "members": [{"member": "1", "note": "[surface] + Hhfac → [Ga with 1 hfac] + HF. hfac is hexafluoroacetylacetonate. Its own record lists a doubt.", "r²SCAN+rVV10": -0.75, "HSE06-D3(BJ)": -0.65, "rev-vdW-DF2": -0.55, "RPBE": 0.03, "ωB97M-V": -0.76}, {"member": "2", "note": "[Ga with 1 hfac] + Hhfac → [Ga with 2 hfac] + HF. hfac is hexafluoroacetylacetonate. Its own record lists a doubt.", "r²SCAN+rVV10": -0.06, "HSE06-D3(BJ)": 0.2, "rev-vdW-DF2": 0.27, "RPBE": 1.49, "ωB97M-V": -0.03}, {"member": "3", "note": "[Ga with 2 hfac] + Hhfac → [Ga with 3 hfac] + HF. hfac is hexafluoroacetylacetonate. By a learned potential, the surface with 3 hfac on its Ga atom and 3 F fewer is metastable by about 1.3 eV. Its own record lists a doubt.", "r²SCAN+rVV10": 0.54, "HSE06-D3(BJ)": 1.07, "rev-vdW-DF2": 0.79, "RPBE": 2.85, "ωB97M-V": 0.46}], "agreement": {"margin": 0.03, "all methods but RPBE": {"on_each_member's_sign": {"agree": 2, "disagree": 1}, "on_each_pair's_order": {"agree": 3, "disagree": 0}}, "all methods": {"on_each_member's_sign": {"agree": 1, "disagree": 1, "too_close_to_tell": 1}, "on_each_pair's_order": {"agree": 3, "disagree": 0}}, "HSE06-D3(BJ) against r²SCAN+rVV10": {"on_each_member's_sign": {"agree": 2, "disagree": 1}, "on_each_pair's_order": {"agree": 3, "disagree": 0}, "mean_difference": 0.297, "mean_absolute_difference_as_percent_of_the_mean_size": 65.9, "mean_absolute_difference_in_changes_between_members_as_percent_of_their_mean_size": 33.3}, "rev-vdW-DF2 against r²SCAN+rVV10": {"on_each_member's_sign": {"agree": 2, "disagree": 1}, "on_each_pair's_order": {"agree": 3, "disagree": 0}, "mean_difference": 0.26, "mean_absolute_difference_as_percent_of_the_mean_size": 57.8, "mean_absolute_difference_in_changes_between_members_as_percent_of_their_mean_size": 10.1}, "ωB97M-V against r²SCAN+rVV10": {"on_each_member's_sign": {"agree": 2, "disagree": 0, "too_close_to_tell": 1}, "on_each_pair's_order": {"agree": 3, "disagree": 0}, "mean_difference": -0.02, "mean_absolute_difference_as_percent_of_the_mean_size": 8.9, "mean_absolute_difference_in_changes_between_members_as_percent_of_their_mean_size": 8.5}, "RPBE against r²SCAN+rVV10": {"on_each_member's_sign": {"agree": 1, "disagree": 1, "too_close_to_tell": 1}, "on_each_pair's_order": {"agree": 3, "disagree": 0}, "mean_difference": 1.55, "mean_absolute_difference_as_percent_of_the_mean_size": 343.7, "mean_absolute_difference_in_changes_between_members_as_percent_of_their_mean_size": 118.6}}}, {"quantity": "the energy for the atom to leave with its ligands, in eV", "methods_and_checks": ["A model of a step in thermal atomic layer etching. Materials and reagents are varied systematically, so this pair needn't be a known or workable etch. Each value is the energy of its equation's right side less the left, so a large positive one is a very unfavourable step. What isn't in square brackets is a gas. Each gas is the one written molecule, though some would condense or form dimers, as those of Al and Ga do strongly. Plane-wave PAW DFT, with no zero-point terms. Learned potentials proposed the structures, r²SCAN+rVV10 converged them, and any other method is a single point on those. RPBE has no dispersion term, so can put a state that dispersion binds, as it does a large adsorbed molecule, far too high. This sort missed our check against the temperatures at which chlorosilanes and TiCl₄ begin to etch fluoride powders, which tests only an order. Over 17 cases, the energy of an atom's whole removal from one flat face in r²SCAN+rVV10 put 28 of 38 like pairs (74%) in the measured order, where the mark was 75% and chance gives 50%. Those cases rest on seven slabs, and no other ligand or sort of surface was tested. With two or more ligands on the atom, one search alone can miss a far lower form. "], "members": [{"member": "1", "note": "[Ga with 1 hfac] → [vacancy] + GaF₂(hfac). In r²SCAN+rVV10 the vacancy can heal by 0.1 eV. Its own record lists a doubt.", "r²SCAN+rVV10": 3.0, "HSE06-D3(BJ)": 2.61, "rev-vdW-DF2": 2.33, "RPBE": 1.16, "ωB97M-V": 2.91}, {"member": "2", "note": "[Ga with 2 hfac] → [vacancy] + GaF(hfac)₂. In r²SCAN+rVV10 the vacancy can heal by 0.1 eV. Its own record lists a doubt.", "r²SCAN+rVV10": 2.83, "HSE06-D3(BJ)": 2.24, "rev-vdW-DF2": 1.95, "RPBE": -0.21, "ωB97M-V": 2.71}, {"member": "3", "note": "[Ga with 3 hfac] → [vacancy] + Ga(hfac)₃. By a learned potential, the surface with 3 hfac on its Ga atom and 3 F fewer is metastable by about 1.3 eV. In r²SCAN+rVV10 the vacancy can heal by 0.1 eV. Its own record lists a doubt.", "r²SCAN+rVV10": 1.77, "HSE06-D3(BJ)": 0.74, "rev-vdW-DF2": 0.76, "RPBE": -3.05, "ωB97M-V": 1.72}], "agreement": {"margin": 0.03, "all methods but RPBE": {"on_each_member's_sign": {"agree": 3, "disagree": 0}, "on_each_pair's_order": {"agree": 3, "disagree": 0}}, "all methods": {"on_each_member's_sign": {"agree": 1, "disagree": 2}, "on_each_pair's_order": {"agree": 3, "disagree": 0}}, "HSE06-D3(BJ) against r²SCAN+rVV10": {"on_each_member's_sign": {"agree": 3, "disagree": 0}, "on_each_pair's_order": {"agree": 3, "disagree": 0}, "mean_difference": -0.67, "mean_absolute_difference_as_percent_of_the_mean_size": 26.4, "mean_absolute_difference_in_changes_between_members_as_percent_of_their_mean_size": 52.0}, "rev-vdW-DF2 against r²SCAN+rVV10": {"on_each_member's_sign": {"agree": 3, "disagree": 0}, "on_each_pair's_order": {"agree": 3, "disagree": 0}, "mean_difference": -0.853, "mean_absolute_difference_as_percent_of_the_mean_size": 33.7, "mean_absolute_difference_in_changes_between_members_as_percent_of_their_mean_size": 27.6}, "ωB97M-V against r²SCAN+rVV10": {"on_each_member's_sign": {"agree": 3, "disagree": 0}, "on_each_pair's_order": {"agree": 3, "disagree": 0}, "mean_difference": -0.0867, "mean_absolute_difference_as_percent_of_the_mean_size": 3.4, "mean_absolute_difference_in_changes_between_members_as_percent_of_their_mean_size": 5.7}, "RPBE against r²SCAN+rVV10": {"on_each_member's_sign": {"agree": 1, "disagree": 2}, "on_each_pair's_order": {"agree": 3, "disagree": 0}, "mean_difference": -3.23, "mean_absolute_difference_as_percent_of_the_mean_size": 127.6, "mean_absolute_difference_in_changes_between_members_as_percent_of_their_mean_size": 242.3}}}, {"quantity": "the energy of the whole removal from this site, in eV", "methods_and_checks": ["A model of a step in thermal atomic layer etching. Materials and reagents are varied systematically, so this pair needn't be a known or workable etch. Each value is the energy of its equation's right side less the left, so a large positive one is a very unfavourable step. What isn't in square brackets is a gas. Each gas is the one written molecule, though some would condense or form dimers, as those of Al and Ga do strongly. Plane-wave PAW DFT, with no zero-point terms. Learned potentials proposed the structures, r²SCAN+rVV10 converged them, and any other method is a single point on those. RPBE has no dispersion term, so can put a state that dispersion binds, as it does a large adsorbed molecule, far too high. This sort missed our check against the temperatures at which chlorosilanes and TiCl₄ begin to etch fluoride powders, which tests only an order. Over 17 cases, the energy of an atom's whole removal from one flat face in r²SCAN+rVV10 put 28 of 38 like pairs (74%) in the measured order, where the mark was 75% and chance gives 50%. Those cases rest on seven slabs, and no other ligand or sort of surface was tested. With two or more ligands on the atom, one search alone can miss a far lower form. "], "members": [{"member": "1", "note": "[surface] + Hhfac → [vacancy] + GaF₂(hfac) + HF. In r²SCAN+rVV10 the vacancy can heal by 0.1 eV. Its own record lists a doubt.", "r²SCAN+rVV10": 2.25, "HSE06-D3(BJ)": 1.96, "rev-vdW-DF2": 1.77, "RPBE": 1.18, "ωB97M-V": 2.14}, {"member": "2", "note": "[surface] + 2 Hhfac → [vacancy] + GaF(hfac)₂ + 2 HF. In r²SCAN+rVV10 the vacancy can heal by 0.1 eV. Its own record lists a doubt.", "r²SCAN+rVV10": 2.03, "HSE06-D3(BJ)": 1.79, "rev-vdW-DF2": 1.67, "RPBE": 1.3, "ωB97M-V": 1.91}, {"member": "3", "note": "[surface] + 3 Hhfac → [vacancy] + Ga(hfac)₃ + 3 HF. In r²SCAN+rVV10 the vacancy can heal by 0.1 eV. Its own record lists a doubt.", "r²SCAN+rVV10": 1.5, "HSE06-D3(BJ)": 1.36, "rev-vdW-DF2": 1.26, "RPBE": 1.31, "ωB97M-V": 1.38}], "agreement": {"margin": 0.03, "all methods but RPBE": {"on_each_member's_sign": {"agree": 3, "disagree": 0}, "on_each_pair's_order": {"agree": 3, "disagree": 0}}, "all methods": {"on_each_member's_sign": {"agree": 3, "disagree": 0}, "on_each_pair's_order": {"agree": 0, "disagree": 2, "too_close_to_tell": 1}}, "HSE06-D3(BJ) against r²SCAN+rVV10": {"on_each_member's_sign": {"agree": 3, "disagree": 0}, "on_each_pair's_order": {"agree": 3, "disagree": 0}, "mean_difference": -0.223, "mean_absolute_difference_as_percent_of_the_mean_size": 11.6, "mean_absolute_difference_in_changes_between_members_as_percent_of_their_mean_size": 20.0}, "rev-vdW-DF2 against r²SCAN+rVV10": {"on_each_member's_sign": {"agree": 3, "disagree": 0}, "on_each_pair's_order": {"agree": 3, "disagree": 0}, "mean_difference": -0.36, "mean_absolute_difference_as_percent_of_the_mean_size": 18.7, "mean_absolute_difference_in_changes_between_members_as_percent_of_their_mean_size": 32.0}, "ωB97M-V against r²SCAN+rVV10": {"on_each_member's_sign": {"agree": 3, "disagree": 0}, "on_each_pair's_order": {"agree": 3, "disagree": 0}, "mean_difference": -0.117, "mean_absolute_difference_as_percent_of_the_mean_size": 6.1, "mean_absolute_difference_in_changes_between_members_as_percent_of_their_mean_size": 1.3}, "RPBE against r²SCAN+rVV10": {"on_each_member's_sign": {"agree": 3, "disagree": 0}, "on_each_pair's_order": {"agree": 0, "disagree": 2, "too_close_to_tell": 1}, "mean_difference": -0.663, "mean_absolute_difference_as_percent_of_the_mean_size": 34.4, "mean_absolute_difference_in_changes_between_members_as_percent_of_their_mean_size": 117.3}}}]}